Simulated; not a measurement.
{"formula": "Sr2Au3In4Sn", "space_group": "P-4m2", "property": "electric field gradients and quadrupole couplings", "method": {"name": "r²SCAN", "program": "dft", "known_error": "These runs use's own PAW data, which differ from the ground state's."}, "notes": ["The gradients are for atoms at rest. Vzz is the tensor's principal value of largest size. A coupling is the size of eQVzz/h, for the isotope's tabulated quadrupole moment Q (Stone, IAEA, INDC(NDS)-0833, 2021). A site's number counts its element's sites in the structure's order.", "Spin–orbit coupling is left out, which can move the gradients at and beside Au, In and Sn. In our tests it moved some heavy elements' by next to nothing, and Bi's in Bi₂Se₃ by over half."], "caution": "Some of these results are doubtful; see the notes after them.", "structure": {"cell": {"a": 4.641, "c": 11.938}, "sites": [["Sr", "2g", 0, 0.5, 0.2553], ["Au", "1a", 0, 0, 0], ["Au", "2g", 0, 0.5, 0.6322], ["In", "1c", 0.5, 0.5, 0.5], ["In", "1d", 0, 0, 0.5], ["In", "2g", 0, 0.5, 0.8573], ["Sn", "1b", 0.5, 0.5, 0]], "relaxed_in": "r²SCAN", "starting_structure": "a calculated one from the Alexandria database"}, "values": {"sites": {"Sr": {"Vzz_1e21_V_per_m2": 2.93, "asymmetry": 0.43, "isotope": "87Sr", "quadrupole_coupling_size_MHz": 21.6, "highest_NQR_line_MHz": 3.54}, "Au1": {"Vzz_1e21_V_per_m2": -9.34, "asymmetry": 0.0, "Vzz_axis": "along c", "isotope": "197Au", "quadrupole_coupling_size_MHz": 123, "highest_NQR_line_MHz": 61.7}, "Au2": {"Vzz_1e21_V_per_m2": -5.62, "asymmetry": 0.55, "Vzz_axis": "along c (towards a neighbouring In)", "isotope": "197Au", "quadrupole_coupling_size_MHz": 74.3, "highest_NQR_line_MHz": 39.0}, "In1": {"Vzz_1e21_V_per_m2": -5.21, "asymmetry": 0.0, "isotope": "115In", "quadrupole_coupling_size_MHz": 97.2, "highest_NQR_line_MHz": 16.2}, "In2": {"Vzz_1e21_V_per_m2": -3.41, "asymmetry": 0.0, "isotope": "115In", "quadrupole_coupling_size_MHz": 63.7, "highest_NQR_line_MHz": 10.6}, "In3": {"Vzz_1e21_V_per_m2": -5.26, "asymmetry": 0.03, "isotope": "115In", "quadrupole_coupling_size_MHz": 98.1, "highest_NQR_line_MHz": 16.4}, "Sn": {"Vzz_1e21_V_per_m2": -14.0, "asymmetry": 0.0}}}, "ground_state": {"method": "r²SCAN", "program": "dft", "energy_above_hull_meV_per_atom": 36, "magnetic_order": "none"}, "notes_on_the_results": {"notes": ["At Au1, a coarser mesh of k-points changes the gradient by 8%.", "By Löwdin's projections in the DFT code, Au1's d orbitals hold 9.68 electrons, and dxy + dx²−y² − (dxz + dyz)/2 − dz² is +0.02, with z along the axis of Vzz; Au2's d orbitals hold 9.63 electrons, and dxy + dx²−y² − (dxz + dyz)/2 − dz² is 0.00, with z along the axis of Vzz. These counts move charge from anions to cations, so they compare only between sites with like neighbours, and to about 0.03 electron. A positive imbalance makes Vzz more positive, but uneven p orbitals, which aren't counted, often outweigh it.", "The gradient at Au1 and Au2 is less sure than the known error says. Those of linear gold(I) were 11 to 38% too small, and those of square-planar gold(III) up to 1.9 mm/s off, most of all where the measured one is near zero.", "At Sr, In1, In2, In3 and Sn, a coarser mesh of k-points may change the gradient by up to a quarter, or by 0.04 × 10²¹ V/m² where it is small."]}, "run_times": {"this_property": ["r²SCAN single point with electric field gradients (10 atoms, 1,568 k-points): 2.4 min on 4 vCPUs (Intel Xeon).", "r²SCAN single point with electric field gradients on a coarser k-mesh as a check (10 atoms, 726 k-points): 39 s on 4 vCPUs (Intel Xeon).", "r²SCAN single point (10 atoms, 384 k-points): 46 s on 4 vCPUs (AMD EPYC).", "Together these used 15 vCPU-minutes."]}}